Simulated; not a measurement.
{"fragment": "CH3", "formula": "CH3", "face": "ε-TaN(10-11)", "about": "Part of a network of reactions for the thermal atomic layer deposition of TaN on itself. The slab was cut from the crystal at rev-vdW-DF2's lattice (a = 5.210, c = 2.913 Å), and is 9.2 Å thick, with its lowest 58% of atoms held and N outermost. In rev-vdW-DF2 it had the lowest surface energy of 12 endings with the film's own formula, of 4 low-index faces that aren't polar, each in its smallest cell. In rev-vdW-DF2's tests of this slab with Cl, CO and an adatom, a finer k-mesh than the energies' moved an energy of adsorption by up to 0.02 eV (0.7%), a wider cell (where the site was the same) by 0.006 eV (0.3%), and more held layers by 0.03 eV (1.1%), where the percentages are of those energies' mean size. Vibrations are taken on a rigid slab, so by the reduced mass the stretch of a bond to one of its N, other than H's, can be a quarter or more too low. The film is taken to be this form of the crystal, though it may grow in another, or be amorphous.", "method": "Plane-wave PAW DFT. rev-vdW-DF2 made the structures and vibrations, from starts that learned potentials proposed, and r²SCAN+rVV10, optB88-vdW and RPBE are single points on those structures. optB88-vdW is close kin to rev-vdW-DF2, so their agreement shows little, and RPBE has no dispersion, so it binds large fragments too weakly. A star marks what is adsorbed. Each fragment is alone in its cell on a clean face, where a film that grows is crowded and rough. Energies are electronic, with no zero-point energy unless they say so. The slab is Ta48N48, with its lowest 56 atoms held, in a cell of 1.12 nm² by 25 Å, with a dipole correction. Its k-mesh is 2×2 shifted for structures and 3×3 shifted for energies, which are extrapolated from a Gaussian smearing of 0.2 eV. Each energy had a search for lower electronic states. rev-vdW-DF2's also tested for a magnet, and the other methods have spin only where it found one. Free molecules and solids were relaxed in rev-vdW-DF2 too, in cells and meshes of their own, and each method has one cutoff for them and the slab. Atoms count as bonded within 1.22 times the sum of their covalent radii plus 0.1 Å, and hollows of different stacking aren't told apart. Wavenumbers are with the slab held still, so by the reduced mass the stretch of a bond to one of its atoms is too low, by up to about half where that atom is much the lighter.", "search": "The learned potential PET-MAD relaxed 32 starts, which were made by docking it at random sites. It then tried 16 changes to the lowest. Another learned potential relaxed 96 more starts. DFT relaxed 4 of the proposed structures.", "known_errors": ["Against 9 binding energies of H, O and small molecules on Ru, Rh and Ir, derived from measurements, the mean absolute error was 0.33 eV (29% of the mean size) in rev-vdW-DF2, 0.49 (43%) in r²SCAN+rVV10, 0.33 (29%) in optB88-vdW and 0.29 (25%) in RPBE. In rev-vdW-DF2, all of them were too strong. RPBE's error is mostly that of NH₃ and two alkanes, which it binds too weakly or not at all. In rev-vdW-DF2, 7 differences between them of over 0.2 eV (0.61 on average) were 25% off, and 100% had the right sign. So rev-vdW-DF2 missed our pass mark (0.2 eV and 25%, with differences under 50% off and 85% right in sign). Trends between faces are barely tested. No measured case had a halogen, a precursor or a large ligand, or was on Mo or a compound.", "A random 75 early fragments were searched again, about three times as hard and from another seed. In rev-vdW-DF2 that found a state over 0.1 eV lower (3% of a mean formation energy) in 6 of them, by at most 0.8 eV. The larger ones among them had had about 50 to 65 starts on PET-MAD, where later ones have 112."], "adsorption_energy_eV": {"reaction": "CH3(g) → CH3*", "unpaired_electrons_in_the_gas": 1, "rev-vdW-DF2": -2.75, "r²SCAN+rVV10": -2.74, "optB88-vdW": -2.77, "RPBE": -2.31, "range": "0.46 eV, 17% of their mean size (0.03 eV without RPBE)", "signs": "agree"}, "formation_energy_eV": {"reaction": "CH4(g) → CH3* + 0.5 H2(g)", "rev-vdW-DF2": -0.29, "r²SCAN+rVV10": -0.39, "optB88-vdW": -0.36, "RPBE": 0.06, "range": "0.45 eV, 164% of their mean size (0.10 eV without RPBE)", "signs": "differ, but only by RPBE's"}, "desorption": {"about": "Whole, by detailed balance with an ideal gas, assuming that every collision sticks with no barrier, on 15 sites a nm². It may react sooner. The adsorbate's atoms vibrate harmonically on a rigid slab, with imaginary modes and those under 50 cm⁻¹ raised to that, which understates the entropy of what is loosely bound.", "°C": [200, 300, 400], "rev-vdW-DF2_zero_point_change_on_adsorbing_eV": 0.11, "free_energy_of_adsorption_at_10_Pa_eV": {"rev-vdW-DF2": [-1.57, -1.34, -1.11], "r²SCAN+rVV10": [-1.55, -1.32, -1.1], "optB88-vdW": [-1.59, -1.36, -1.13], "RPBE": [-1.13, -0.9, -0.67]}, "log10_rate_constant_per_s": {"rev-vdW-DF2": [-12.4, -7.5, -4.1], "r²SCAN+rVV10": [-12.2, -7.4, -4.0], "optB88-vdW": [-12.6, -7.7, -4.2], "RPBE": [-7.7, -3.7, -0.8], "range": [4.9, 4.0, 3.4], "range_without_RPBE": [0.4, 0.3, 0.2]}}, "in_rev-vdW-DF2": {"bonded": "C to 1 Ta", "bonds_to_the_slab_Å": {"C1–Ta(s)": [2.18]}, "own_bonds_Å": {"C1–H2": 1.11, "C1–H3": 1.1, "C1–H4": 1.1}, "bader_charge_e": -0.5, "bader_charges_e": {"C1": -0.51, "H2": -0.0, "H3": 0.0, "H4": 0.01}, "work_function_eV": {"clean": 4.28, "with_it": 4.4}, "d_band_centre_of_the_bonded_atoms_when_clean_eV": 0.78, "largest_move_of_a_slab_atom_Å": 0.16, "wavenumbers_cm-1": "95 139 176 429 472 535 1141 1351 1365 2873 2951 2992", "poses_and_their_eV_above_it_on_the_structures_mesh": [["C to 1 Ta", 0.0], ["C to 2 Ta; H to 1 Ta", 0.01]], "structure_Å": "C1 0.00 0.00 1.60; H2 -0.17 1.01 2.04; H3 0.78 -0.50 2.20; H4 -0.94 -0.55 1.73; Ta(s) 0.74 0.40 -0.41"}, "run_times": ["a search for a fragment's poses with the learned potential PET-MAD (100 atoms): 211 s on 16 vCPUs (AMD EPYC).", "relaxations with a learned potential, and not DFT (100 atoms): 8 s on one shared H100.", "rev-vdW-DF2 relaxation of a slab, 5 runs (96 to 100 atoms): 72 to 642 s each on 16 vCPUs (AMD EPYC, Intel Xeon).", "rev-vdW-DF2 single point on a slab, with a search for lower electronic states, 4 runs (96 to 100 atoms): 51 to 1,518 s each on 16 vCPUs (AMD EPYC, Intel Xeon).", "r²SCAN+rVV10 single point on a slab, with a search for lower electronic states, 2 runs (96 to 100 atoms): 399 to 514 s each on 16 vCPUs (Intel Xeon).", "optB88-vdW single point on a slab, with a search for lower electronic states, 2 runs (96 to 100 atoms): 78 to 134 s each on 16 vCPUs (AMD EPYC).", "RPBE single point on a slab, with a search for lower electronic states, 2 runs (96 to 100 atoms): 153 to 170 s each on 16 vCPUs (Intel Xeon).", "rev-vdW-DF2 force constants of an adsorbate by finite differences in the DFT code (100 atoms): 887 s on 16 vCPUs (AMD EPYC)."]}